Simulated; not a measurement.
{"formula": "Sr2Cd(BO3)2", "space_group": "C2/m", "property": "Bader charges", "method": {"name": "r²SCAN, with Bader's analysis of the density", "program": "our DFT code", "known_error": "In our tests on over 100 crystals, our DFT code's and VASP's mean charges of an element differed by 0.01 e in the median, and by about 0.3 e at most, in perchlorates, where our DFT code's match a calculation with all the electrons."}, "notes": ["A Bader charge is not an oxidation state: in a salt it's usually smaller, and in an alloy it also counts how the atoms share the space.", "Our own script averages the atoms' charges, and gives any maximum of the density on a bond between two like atoms of a non-metal or metalloid to those atoms.", "The remaining notes are on the crystal's structure and ground state.", "The gap in r²SCAN is typically 20 to 30% too narrow, by our tests."], "structure": {"cell": {"a": 9.296, "b": 5.224, "c": 6.36, "beta": 118.34}, "sites": [["Sr", "4i", 0.2047, 0, 0.6886], ["Cd", "2a", 0, 0, 0], ["B", "4i", 0.4532, 0, 0.2495], ["O", "4i", 0.2867, 0, 0.151], ["O", "8j", 0.0412, 0.273, 0.2978]], "relaxed_in": "r²SCAN", "starting_structure": "a calculated one, made by putting other elements into a structure from the Materials Project or the Crystallography Open Database and relaxing it with the learned potential PET-OMat"}, "values": {"mean_charges_e": {"Sr": 1.65, "Cd": 1.36, "B": 2.39, "O": -1.57}, "mean_basin_volumes_Å3": {"Sr": 16.2, "Cd": 13.8, "B": 1.6, "O": 14.4}}, "ground_state": {"method": "r²SCAN", "program": "our DFT code", "energy_above_hull_meV_per_atom": 0, "magnetic_order": "none"}, "run_times": {"this_property": ["Our DFT code, r²SCAN single point with Bader charges (11 atoms, 288 k-points): 23 s on 4 vCPUs (Intel Xeon)."]}}